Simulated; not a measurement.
{"defect": "a dangling bond on Si, backed by three N", "passivant": "Al in place of the Si", "place": "1.0 Å into the amorphous Si₃N₄ from interface 2, the N face, (000-1), of GaN under Si₃N₄", "stack": "Si₃N₄ on the polar faces of GaN", "series": ["one dangling bond's passivants (at H168, a dangling bond on Si, backed by three N) in a stack of Si₃N₄ on the polar faces of GaN, by the passivant", "Al in place of the X (X is the site's own atom), at the dangling bond that H168 leaves in a stack of Si₃N₄ on the polar faces of Al₀.₂₅Ga₀.₇₅N, and in stacks of the same bonding, by the channel's share of Al"], "model": "The clean cell has 292 atoms and is 11.5 × 11.5 Å in the plane. It repeats 12 Å of GaN and 11 Å of amorphous Si₃N₄, with no vacuum. In the plane the GaN has r²SCAN's lattice constant (a = 3.184 Å). The film is one small network of about 3.0 g/cm³, which stands in for the glass. 10% of its atoms are H, which its band edges and permittivity leave out. Interface 1 has 13 Ga–N bonds to the film. Interface 2 has seven N–Si bonds to the film, with three threefold N atoms left unbonded to it. Both faces' bonding was chosen by counting electrons, to fill every bond and to offset the crystal's polarisation. In r²SCAN the highest filled level, which lies mostly on N in the film, is 0.4 eV over the channel's valence edge. The cell has one twofold N atom, five fourfold N atoms and one fivefold Si atom. The cell is one of 48 networks that were annealed by switching bonds under a model of springs, with 21 H atoms on chosen sorts of site. The learned potential PET-MAD relaxed the lowest, and r²SCAN chose among eight for a low energy, a clean gap, a small field in the channel and a usual density. The cell was aged until 47 anneals and pushes with PET-MAD proposed nothing that r²SCAN put 0.01 eV lower. r²SCAN then relaxed its atoms and its period. A real interface has many local structures, and this is only one.", "method": "Plane-wave PAW DFT in our DFT code, with waves that fade out about a cutoff of 510 eV and end at 561, the one k-point (¼, ¼, ¼) and 0.01 eV of Gaussian smearing. The meta-GGA r²SCAN and the screened hybrid HSE06 each relaxed all the atoms, at a fixed lattice. The learned potential PET-MAD, which knows no charge, relaxed 12 starts of the bare defect and 17 with the passivant, and proposed their forms. Rough neutral single points, and then the relaxed states' orbitals, suggested which charges could be stable with the Fermi level between about 0.0 and 4.7 eV on HSE06's scale below. No charge past ±4 was tried, nor past ±2 in a cell that differs from the clean one only by an O atom or an added H. r²SCAN relaxed the likeliest forms, and any that were built by rule, with the charge +1, 0 or −1 when bare and +2, +1, 0 or −1 with the passivant. HSE06 relaxed the lowest of them, and further starts. Each charge's lowest state was then solved again with a free spin and a search for lower electronic states. A charge counts only if it stays at the defect, and its periodic images are removed by this study's own solution of Komsa and Pasquarello's model for layered dielectrics. The single points are only of the charges that HSE06 holds. So small a cell can't show a shallow level. A layer's band edges are calculated apart, in the same functional on a k-mesh, and lined up by the potential at its inner atoms. They are the bulk material's, and lack a thin layer's confinement, though a monolayer's are those of the lone sheet. A crystal's have r²SCAN's shift from spin–orbit coupling, which nothing else has, and a glass's lie in the tails of its bands. No energy has vibrations or temperature.", "known_errors": "Against 10 measured activation energies of H₂'s reaction with dangling bonds and of the H's loss, with zero-point terms, HSE06 was 0.35 eV off on average (16% of their size). That missed our marks, but beat predicting no change between like cases. The others' mean misses were: HISS 0.36 eV (17%), r²SCAN 0.39 eV (18%). At the Si and Ge of a channel, its barriers counted from H₂ in the gas were on average 0.33 eV too low (21%), and its energies to free an H atom 0.48 eV too high (18%). Some of the measured barriers count from H₂ dissolved in the oxide, which could move that first error by 0.1 eV (6%) either way. Those are all in Si, SiGe, SiC or SiO₂, and no other material's, passivant's or step's energy was checked. r²SCAN's anharmonic X–H stretches were on average 2.6% from 12 measured ones, some of them on free surfaces. That failed our check, as it did no better between like cases than predicting no change. Against 10 measured levels of dangling bonds at Si and SiC under SiO₂, HSE06 was 0.58 eV off on average (28% of the gap). That failed our check, as it did no better between like cases than predicting no change. On Si its +1/0 levels were on average 0.31 eV too low (28%), and its 0/−1 levels 0.13 eV too high (12%). On SiC those of a C adatom over a second-layer C, which may not be the measured centre, were 2.01 eV too high (62%). On the hollow site, which was tried afterwards, its +1/0 level was 0.43 eV too low (13%), and its 0/−1 level 0.92 eV too high (28%). Against 46 measured levels of main-group defects in bulk crystals, placed in the middle of such stacks' channels, HSE06 gave a value for 43, and was 0.13 eV off on average (7% of the gap). That missed our marks, but beat predicting no change between like cases. Against 24 measured levels of transition metals placed likewise, HSE06 was 0.18 eV off on average (13% of the gap). That passed our check. Against 9 measured levels in insulators, which are less surely assigned, HSE06 gave a value for 7, and was 0.54 eV off on average (8% of the insulator's calculated gap), mostly too low. That missed our marks, but beat predicting no change between like cases. Against 36 measured valence offsets at insulators, HSE06 was 0.73 eV off on average (36% of their size), mostly too low. That missed our marks, but beat predicting no change between like cases. HSE06's isotropic hyperfine couplings were a median of 22% from 9 measured ones. That missed our marks, but beat predicting no change between like cases. This stack's HSE06 barrier for holes from amorphous Si₃N₄ into GaN, at its (0001) face, is 0.10 eV (23%) over the median of 4 laboratories' measurements, which span 1.6 eV. This stack's HSE06 barrier for holes from GaN into amorphous Si₃N₄, at its (000-1) face, is 0.51 eV (11% of the latter layer's calculated gap) under the median of 2 laboratories' measurements. At the nitride's K centre (a dangling bond on Si with three N behind it), HSE06 had the neutral's spin on that Si, as measured, at 6 of 6 sites, and the measured negative U at 2 of 6 sites (with no value at 1). The mean of its two levels was 1.22 eV too low (27% of the gap). This is no independent check. A 4×4 k-mesh moved r²SCAN's formation energies of seven defects by up to 0.03 eV (about 1%) in a stack on Si that is 12 Å wide, and a Si vacancy's by 0.18 eV (about 5%) in one of 11 Å. The search for forms had one round unless the method says two, and it can miss a lower one, above all in a glass. After one round, a harder search put some charge over 0.1 eV lower in r²SCAN in 18 of 70 random defects, by 0.55 eV on average (19% of those formation energies) and up to 1.3. After two, a third round did so in 8 of 50 others, by 0.47 eV on average (23% of those formation energies) and up to 1.0. A state with fewer than two unpaired electrons had our DFT code's light search for lower electronic states, and its standard one lowered none of 180 such states. In 139 defects, VASP's r²SCAN levels on the same structures differed by 0.02 eV on average (0.8% of the first layer's HSE06 gap). In 73 cases drawn at random, a wider search from another seed found a passivated form over 0.1 eV lower in r²SCAN for 21, by up to 3.44 eV (74% of its binding energy). In 69 cases, VASP's r²SCAN binding energy on the same structures differed by 0.03 eV on average (0.5%).", "notes": ["In HSE06 the valence band of amorphous Si₃N₄ reaches into the gap of GaN, to 0.31 eV, so a level or a Fermi level under that lies in that band.", "Bare: The defect may have further levels in its own layer's wider gap, since a charge whose orbital lies in the bands of GaN can't be kept on it here.", "Bare: At a level outside the gap of GaN, one of the two charges would in time give its carrier to those bands. It stays at the defect here, since this thin cell's gap is wider or its own atoms hold it.", "With the passivant: None of the other charges that were tried gave HSE06 a deep level in that range. This cell can't show a shallow level.", "With the passivant: The defect may have further levels in its own layer's wider gap, since a charge whose orbital lies in the bands of GaN can't be kept on it here."], "conventions": "Edges, levels and orbitals count from each functional's own valence edge of GaN, where that layer comes nearest to the bare defect. A built-in field makes that edge vary with depth, which moves any energy that changes the charge. A binding energy is what it takes to remove the passivant, and a reaction energy is negative where passivation gives energy off. A solid element has its r²SCAN structure, a dense k-mesh, and no spin unless it's Cr, Mn, Fe, Co or Ni. A hybrid's energy for a metal is a doubtful zero, as the program often warned there of an unstable state, and its search lowered Co and Ni by 0.1 to 0.3 eV an atom. An energy at an edge or at mid-gap has the Fermi level there in GaN, and each defect in its lowest held charge. Atoms keep their numbers in the clean stack, added ones follow those, and z runs across the layers. Each near atom is at its periodic image nearest the defect, so a bond may cross the cell's edge. An IAO charge is an atom's charge in our DFT code's intrinsic atomic orbitals.", "band_edges_eV": {"HSE06": {"GaN": {"valence": 0.0, "conduction": 3.21}, "amorphous Si₃N₄": {"valence": 0.31, "conduction": 4.76}}, "HISS": {"GaN": {"valence": 0.0, "conduction": 4.06}, "amorphous Si₃N₄": {"valence": 0.24, "conduction": 5.52}}, "TASK": {"GaN": {"valence": 0.0, "conduction": 3.11}, "amorphous Si₃N₄": {"valence": 0.4, "conduction": 4.91}}, "r²SCAN": {"GaN": {"valence": 0.0, "conduction": 2.36}, "amorphous Si₃N₄": {"valence": 0.4, "conduction": 3.95}}, "G₀W₀ from HSE06, in the bulk crystal, on HSE06's scale, with no like correction to the defect's levels": {"known_error": "G₀W₀'s edges aren't shown to be better than the hybrids'. It has no vertex terms or vibrations, its gap of Si is 1.41 eV, or 26% over the 1.12 measured at room temperature, and a start from r²SCAN made seven crystals' gaps 6 to 15% narrower.", "GaN": {"valence": -0.8, "conduction": 3.11}}}, "reaction_energy_at_mid-gap_eV": {"exchanging atoms with fcc Al and Si": {"HSE06": -0.48, "HISS": -0.68, "r²SCAN": -0.71}}, "effect on the gap of GaN": {"bare, it has a deep level in the gap; with the passivant, it is neutral across the gap": ["HSE06", "HISS"], "bare, it has the charge +1 across the gap, as a fixed charge or an ionised donor; with the passivant, it is neutral across the gap": ["r²SCAN"]}, "lowest_held_charges_as_the_Fermi_level_rises_through_that_gap": {"bare": {"HSE06": ["+1", "0"], "HISS": ["+1", "0", "−1"], "TASK": ["+1", "0", "−1"], "r²SCAN": ["+1"]}, "passivated": {"HSE06": ["0"], "HISS": ["0"], "r²SCAN": ["0"]}}, "charge_transition_levels_eV": {"bare": {"+1/0": {"HSE06": 3.06, "HISS": 3.36, "TASK": 2.65, "r²SCAN": 2.37}, "0/−1": {"HSE06": 3.23, "HISS": 3.79, "TASK": 3.09, "r²SCAN": 2.71}}, "passivated": "No deep level was found."}, "agreement_of_the_functionals": {"all_give_the_reaction_with_the_elements_one_sign": true, "all_give_one_effect_on_the_gap": false}, "bare_at_mid-gap_in_HSE06": [{"charge": "+1", "net_spin_moment_mu_B": 0, "atoms": [{"atom": "Si167", "bonds_angstrom": {"N259": 1.722, "N248": 1.754, "N8": 1.776, "N7": 1.936}, "bond_angles_degrees": [93.6, 105.9, 110.9, 113.9, 115.3, 115.9], "iao_charge": 1.46, "iao_charge_in_the_clean_stack": 1.28}], "new_bonds_angstrom": {"N7–Si167": 1.94}, "largest_move_of_a_host_atom_angstrom": {"within 5 Å": 1.27, "beyond": 0.14}, "included_correction_for_periodic_images_eV": 0.1}], "passivated_in_HSE06": [{"charge": "0", "net_spin_moment_mu_B": 0, "atoms": [{"atom": "Al293", "bonds_angstrom": {"N248": 1.85, "N259": 1.851, "N8": 1.887, "N7": 2.156}, "bond_angles_degrees": [89.4, 105.1, 113.8, 114.1, 114.7, 117.1], "iao_charge": 1.13}], "new_bonds_angstrom": {"N7–Al293": 2.16, "N8–Al293": 1.89, "N248–Al293": 1.85, "N259–Al293": 1.85}, "largest_move_of_a_host_atom_angstrom": {"within 5 Å": 0.54, "beyond": 0.1}, "included_correction_for_periodic_images_eV": 0.0, "near_atoms_angstrom": {"Al293": [0.0, 0.0, 0.0], "N248": [1.38, 0.48, -1.13], "N259": [-1.64, -0.14, -0.84], "N8": [-0.31, 1.1, 1.5], "N7": [0.45, -1.64, 1.32], "Ga20": [-0.89, -0.6, 2.28], "Si195": [-1.25, -0.27, -2.48], "Si189": [0.99, 0.37, -2.82], "Si219": [2.91, 0.76, -0.47], "Si188": [-2.75, -1.28, -0.21], "Ga26": [1.38, 1.73, 2.11], "N10": [2.76, 0.59, 1.33], "N235": [0.26, -1.19, -2.89], "Ga25": [2.29, -1.29, 1.89], "N4": [-2.64, -1.15, 1.53], "H184": [1.43, -2.71, -1.32], "N273": [-0.71, 1.26, -3.08]}}], "charges_tried_and_not_held_with_the_passivant": {"HSE06": {"−1": "an electron lay in the stack's own empty states, wholly or in part"}, "r²SCAN": {"+2": "a hole lay in the stack's own filled states, wholly or in part", "+1": "the charge or a change of bonds went elsewhere in the stack", "−1": "an electron lay in the stack's own empty states, wholly or in part"}}, "run_times": ["r²SCAN relaxation in our DFT code, 7 runs (291 to 292 atoms): 60 to 322 s each on 16 vCPUs (AMD EPYC).", "search of the defect's forms with the learned potential PET-MAD, 2 runs (291 atoms): 217 to 236 s each on 16 vCPUs (Intel Xeon).", "r²SCAN single point with a search for lower states in our DFT code, 4 runs (291 to 292 atoms): 124 to 329 s each on 16 vCPUs (AMD EPYC, Intel Xeon).", "r²SCAN rough single points on the proposed forms in our DFT code, 3 runs (291 atoms): 81 to 299 s each on 16 vCPUs (AMD EPYC, Intel Xeon, Intel Xeon 6975P-C).", "HSE06 relaxation in our DFT code (292 atoms): 520 s on 16 vCPUs (AMD EPYC).", "HSE06 single point with a search for lower states in our DFT code (292 atoms): 599 s on 32 vCPUs (AMD EPYC).", "HSE06 relaxation in our DFT code, 3 runs (291 atoms): 21 to 39 s each on one H200.", "HSE06 single point with a search for lower states in our DFT code, 3 runs (291 atoms): 36 to 51 s each on one H200.", "HISS single point with a search for lower states in our DFT code, 3 runs (291 atoms): 60 to 78 s each on one H200.", "HISS single point with a search for lower states in our DFT code (292 atoms): 620 s on 32 vCPUs (AMD EPYC).", "TASK single point with a search for lower states in our DFT code, 4 runs (291 to 292 atoms): 135 to 543 s each on 16 vCPUs (AMD EPYC, Intel Xeon).", "r²SCAN relaxation in our DFT code, 7 runs (291 atoms): 14 to 40 s each on one H100.", "r²SCAN single point with a search for lower states in our DFT code (291 atoms): 13 s on one H100.", "HSE06 relaxation in our DFT code, 2 runs (291 atoms): 17 to 37 s each on one H100.", "HSE06 single point with a search for lower states in our DFT code (291 atoms): 40 s on one H100.", "HISS single point with a search for lower states in our DFT code (291 atoms): 57 s on one H100."]}